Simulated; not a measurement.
{"subject": "A step of wet etching: the B–O bond of BF₂–OSi(OH)₃, attacked in water by two HF, with 3 further water molecules", "context": "The cluster is a free molecule that stands for one site of borosilicate glass, with no lattice to hold it. The etchant is met in concentrated HF. Clusters and etchants are crossed systematically, so this needn't be a workable etch, and one step's rate isn't a film's etch rate.", "cluster_smiles": "O[Si](O)(O)[O:2][B:1](F)F", "etchant_smiles": "[FH:3].F", "numbered_atoms": "1 is the centre, 2 leaves it, and 3 or an atom like it attacks. Protons on N, O, S and halogens are free to move, so the names are of the starting forms.", "total_charge": 0, "method": {"search": "A learned potential (OrbMol-v2), with a correction for the solvent that we fitted to DFT, searched at random for the complexes, intermediates and saddles, with protons passing directly or by way of the other molecules. It kept only paths on which the named etchant breaks the named bond, though a water may bind the centre too, and which leave the cluster's other bonds whole. So an attack by another of the molecules, on another bond or on a capping group may be faster. Most of that search ran on a quicker network that we taught to copy the potential, which then refined the lowest. All structures are closed shells, so no path by way of radicals, or of the solid's own electrons and holes, was searched.", "structures_and_vibrations": "B3LYP-D4 in PySCF, in a C-PCM continuum of water with SMD's radii (but at least 2 Å for metals), then converged the lowest candidates, followed each saddle downhill to both its ends by relaxations in short steps, and gave the vibrations, by differences of its forces. Its basis is def2-SVP on H to F, and def2-TZVP on heavier atoms without the main groups' f functions, with diffuse functions on N, chalcogens and halogens. Every structure, vibration and energy here is from DFT or beyond. ", "energies": "Final energies are single points by PySCF, in the def2-TZVPD basis with density fitting, in SMD's continuum of water at 25 °C, with SMD18's radii for Br and I and at least 2 Å for each metal. Elements past Kr have def2's scalar-relativistic core potentials, and there is no other relativity, no spin–orbit coupling and no counterpoise correction. The second continuum is C-PCM, with 1.2 times the van der Waals radii (1.32 Å for H, and at least 2.4 Å for metals) and no surface tensions. The values in a vacuum are on the same structures. There most ions with two or more negative charges don't bind their last electrons, which only the basis holds in. CCSD(T) is a composite estimate of its basis limit in a vacuum, with ωB97M-V's solvation energy added: Hartree–Fock in quadruple zeta, MP2's correlation extrapolated from triple and quadruple zeta (both by PySCF), and Psi4's DLPNO-CCSD(T) less its local MP2 in triple zeta, with its normal cut-offs, but for a tight one on pairs and looser ones on triples. The bases are jun-cc-pV(n+d)Z for H, B to F and Al to Cl, cc-pwCVnZ for the d block, and aug-cc-pwCVnZ less its highest diffuse shell for the heavier p block, with core potentials from Cu on. The d block's outer cores and the heavier p block's d shells are correlated, and other cores are frozen. On 14 small reactions of ours, the local approximation was 0.014 eV (0.6% of their mean size) from canonical CCSD(T) on average, and at most 0.04 eV (3%), and bound every complex a little too weakly.", "charges_and_bond_orders": "Charges, Wiberg's bond orders (both in intrinsic atomic orbitals) and frontier levels are ωB97M-V's in SMD. Atoms are numbered by their lines in that point's own structure, and angles are in degrees.", "free_energies": "A free energy adds to each method's energy the zero-point and thermal terms of a rigid rotor and harmonic oscillator, with Grimme's free-rotor entropy for soft modes, at 1 mol/L. Each state is the lowest arrangement that was found for it, with no symmetry number or entropy of conformers, so values are for one bond. Changes of conformer and of hydrogen bonds, the moves of protons away from an intermediate's centre or within the reactants' and products' complexes, and a metal's uptake of water are all taken to be fast.", "barriers_and_rates": "The barrier is the largest rise in free energy along the path, from the separate reactants, their complex, or any intermediate that is reached before that rise's top. B3LYP-D4, with estimated thermal terms, judges which minima off the path are so reached. But where such a minimum seemed deep enough to raise the barrier, and its way in lay within about 30 kJ/mol of that top, ωB97M-V at 25 °C settles it for all methods. Every method's barrier is along the path that is lowest by ωB97M-V, which needn't be its own lowest. Rates are Eyring's, with no tunnelling or recrossing. The continuum is that of pure water at 25 °C at every temperature, which is a rough stand-in for a hot or concentrated bath, and its own entropy is counted in the energy. Bringing molecules together costs a gas's entropy here, so a barrier from the separate reactants probably grows too fast with temperature, by roughly 15 kJ/mol in 100 K, and these rates give no reliable activation energy."}, "known_errors": "These calculations missed their check against measurements, in every method. On 31 measured rates of molecules in water, ωB97M-V's barriers are 13 kJ/mol (17%) off on average, which is over a hundredfold in rate. It orders 49 of 53 clearly different pairs of molecules' rates rightly, but its differences are about as far off as the measured ones are large. Against 19 etch rates of Si, Ge and their compounds, each taken as one site's barrier, it's 27 kJ/mol (30%) off, and orders only 16 of 21 clear pairs rightly, so it doesn't predict selectivities. Its 22 activation energies are 30 kJ/mol (51%) too low on average. No molecule tested an oxidation, fluoride's attack on Si, or any bond of Si or Ge but Si–O, and nothing tested HfO₂, ZrO₂, a low-k film or any III–V compound but AlN. For four reactions of fluoroborates, ωB97M-V's barriers are 16 kJ/mol (17%) off on average. In our own tests, three new searches in place of the one, with an earlier and less thorough way of following them up, moved 102 barriers by 4 kJ/mol (6%) on average, 13 of them by over 10, and by at most 26. Converging and vibrating the structures again in a triple-zeta basis on every atom moved 21 smaller cases' barriers by 1.2 kJ/mol (1.4%) on average, and by at most 4. The forces leave out the grid's response. Adding it, on a finer grid, moved 34 structures' free energies by 0.3 kJ/mol on average (0.4% of a typical barrier), and by at most 3.", "separate_reactants": {"about": "The zero of every level is the cluster alone at 1 mol/L, and the etchant together with its waters at 1 mol/L, each in the continuum. That leaves out the coming together of HF and HF from a dilute bath, whose free energy is +4 kJ/mol by ωB97M-V at 1 mol/L, from three waters round each.", "cluster": {"centre": "B6", "centre's_charge": 1.18, "centre's_neighbours": [{"atoms": "B6–O5", "group": "O(Si), which leaves", "length_ang": 1.337, "bond_order": 1.03, "charge": -0.87, "hydrogen_bonds_accepted": 0}, {"atoms": "B6–F7", "group": "F", "length_ang": 1.334, "bond_order": 0.87, "charge": -0.44, "hydrogen_bonds_accepted": 0, "angle_from_the_leaving_atom": 121}, {"atoms": "B6–F8", "group": "F", "length_ang": 1.338, "bond_order": 0.86, "charge": -0.44, "hydrogen_bonds_accepted": 0, "angle_from_the_leaving_atom": 123}], "highest_filled_eV": -11.896, "lowest_empty_eV": 0.485}, "etchant_with_its_waters": {"molecules": "2 HF + 3 H₂O", "highest_filled_eV": -11.835}}, "mechanism": "associative: the centre takes a new group, and the bond breaks afterwards", "lowest_path_found": [{"point": "the reactants' complex", "molecules": "BSiH₃O₄F₂ + 2 HF + 3 H₂O", "free_energy_at_25_C_kJ_per_mol": {"ωB97M-V": 16.5, "PBE0-D3(BJ)": 16.2, "r²SCAN-D4": 9.1, "LC-ωPBE-D3(BJ)": 21.1, "ωB97M-V in C-PCM": 17.8}, "energy_without_thermal_terms_by_ωB97M-V_kJ_per_mol": -46.0, "centre": "B6", "centre's_charge": 1.14, "centre's_neighbours": [{"atoms": "B6–O5", "group": "O(Si), which leaves", "length_ang": 1.338, "bond_order": 1.02, "charge": -0.87, "hydrogen_bonds_accepted": 0}, {"atoms": "B6–F7", "group": "F", "length_ang": 1.337, "bond_order": 0.86, "charge": -0.44, "hydrogen_bonds_accepted": 0, "angle_from_the_leaving_atom": 120}, {"atoms": "B6–F8", "group": "F", "length_ang": 1.338, "bond_order": 0.86, "charge": -0.44, "hydrogen_bonds_accepted": 0, "angle_from_the_leaving_atom": 123}]}, {"point": "saddle 1", "what": "Between the two ends of its descents, B6–F9 forms, H17 moves from F10 to O11, H19 moves from O12 to O13 and H21 moves from F9 to O12.", "unstable_mode_per_cm": "189i", "that_mode_mostly_changes": ["O12–H21", "F9–H21", "B6–F9"], "free_energy_at_25_C_kJ_per_mol": {"ωB97M-V": 16.6, "PBE0-D3(BJ)": 15.8, "r²SCAN-D4": 4.2, "LC-ωPBE-D3(BJ)": 20.4, "ωB97M-V in C-PCM": 26.8}, "energy_without_thermal_terms_by_ωB97M-V_kJ_per_mol": -43.8, "centre": "B6", "centre's_charge": 1.11, "centre's_neighbours": [{"atoms": "B6–O5", "group": "O(Si), which leaves", "length_ang": 1.347, "bond_order": 0.99, "charge": -0.88, "hydrogen_bonds_accepted": 0}, {"atoms": "B6–F7", "group": "F", "length_ang": 1.344, "bond_order": 0.84, "charge": -0.45, "hydrogen_bonds_accepted": 0, "angle_from_the_leaving_atom": 122}, {"atoms": "B6–F8", "group": "F", "length_ang": 1.343, "bond_order": 0.84, "charge": -0.45, "hydrogen_bonds_accepted": 0, "angle_from_the_leaving_atom": 120}, {"atoms": "B6–F9", "group": "F", "length_ang": 2.22, "bond_order": 0.15, "charge": -0.54, "hydrogen_bonds_accepted": 2, "angle_from_the_leaving_atom": 98}], "other_changing_bonds": [{"atoms": "F9–H21", "length_ang": 1.147, "bond_order": 0.4}, {"atoms": "F10–H17", "length_ang": 1.096, "bond_order": 0.45}, {"atoms": "O11–H17", "length_ang": 1.264, "bond_order": 0.37}, {"atoms": "O12–H19", "length_ang": 1.026, "bond_order": 0.65}, {"atoms": "O12–H21", "length_ang": 1.202, "bond_order": 0.42}, {"atoms": "O13–H19", "length_ang": 1.544, "bond_order": 0.18}]}, {"point": "intermediate 1", "what": "an adduct", "molecules": "BSiH₃O₄F₃⁻ + HF + H₃O⁺ + 2 H₂O", "free_energy_at_25_C_kJ_per_mol": {"ωB97M-V": -36.1, "PBE0-D3(BJ)": -37.2, "r²SCAN-D4": -43.9, "LC-ωPBE-D3(BJ)": -36.6, "ωB97M-V in C-PCM": -29.1}, "energy_without_thermal_terms_by_ωB97M-V_kJ_per_mol": -108.9, "centre": "B6", "centre's_charge": 1.06, "centre's_neighbours": [{"atoms": "B6–O5", "group": "O(Si), which leaves", "length_ang": 1.428, "bond_order": 0.79, "charge": -0.92, "hydrogen_bonds_accepted": 0}, {"atoms": "B6–F7", "group": "F", "length_ang": 1.407, "bond_order": 0.73, "charge": -0.52, "hydrogen_bonds_accepted": 0, "angle_from_the_leaving_atom": 113}, {"atoms": "B6–F8", "group": "F", "length_ang": 1.434, "bond_order": 0.68, "charge": -0.5, "hydrogen_bonds_accepted": 1, "angle_from_the_leaving_atom": 111}, {"atoms": "B6–F10", "group": "F", "length_ang": 1.43, "bond_order": 0.68, "charge": -0.5, "hydrogen_bonds_accepted": 1, "angle_from_the_leaving_atom": 109}]}, {"point": "saddle 2", "what": "Between the two ends of its descents, H18 moves from O12 to F10 and H23 moves from O13 to O5.", "unstable_mode_per_cm": "230i", "that_mode_mostly_changes": ["O13–H23", "O5–H23"], "free_energy_at_25_C_kJ_per_mol": {"ωB97M-V": -27.8, "PBE0-D3(BJ)": -24.5, "r²SCAN-D4": -34.5, "LC-ωPBE-D3(BJ)": -27.3, "ωB97M-V in C-PCM": -13.8}, "energy_without_thermal_terms_by_ωB97M-V_kJ_per_mol": -86.0, "note": "By ωB97M-V, with the thermal terms, it lies under a neighbouring minimum, and so is no barrier from that side.", "centre": "B6", "centre's_charge": 1.09, "centre's_neighbours": [{"atoms": "B6–O5", "group": "OH(Si), which leaves", "length_ang": 1.504, "bond_order": 0.65, "charge": -0.81, "hydrogen_bonds_accepted": 0}, {"atoms": "B6–F7", "group": "F", "length_ang": 1.391, "bond_order": 0.75, "charge": -0.5, "hydrogen_bonds_accepted": 0, "angle_from_the_leaving_atom": 108}, {"atoms": "B6–F8", "group": "F", "length_ang": 1.419, "bond_order": 0.7, "charge": -0.49, "hydrogen_bonds_accepted": 1, "angle_from_the_leaving_atom": 108}, {"atoms": "B6–F9", "group": "F", "length_ang": 1.393, "bond_order": 0.75, "charge": -0.5, "hydrogen_bonds_accepted": 0, "angle_from_the_leaving_atom": 109}], "other_changing_bonds": [{"atoms": "O5–H23", "length_ang": 1.147, "bond_order": 0.46}, {"atoms": "F10–H18", "length_ang": 1.041, "bond_order": 0.52}, {"atoms": "O12–H18", "length_ang": 1.357, "bond_order": 0.3}, {"atoms": "O13–H23", "length_ang": 1.281, "bond_order": 0.35}]}, {"point": "intermediate 2", "what": "an adduct", "molecules": "BSiH₄O₄F₃ + HF + 3 H₂O", "free_energy_at_25_C_kJ_per_mol": {"ωB97M-V": -24.1, "PBE0-D3(BJ)": -21.8, "r²SCAN-D4": -28.8, "LC-ωPBE-D3(BJ)": -22.0, "ωB97M-V in C-PCM": -14.7}, "energy_without_thermal_terms_by_ωB97M-V_kJ_per_mol": -94.4, "centre": "B6", "centre's_charge": 1.1, "centre's_neighbours": [{"atoms": "B6–O5", "group": "OH(Si), which leaves", "length_ang": 1.531, "bond_order": 0.6, "charge": -0.76, "hydrogen_bonds_accepted": 0}, {"atoms": "B6–F7", "group": "F", "length_ang": 1.404, "bond_order": 0.73, "charge": -0.49, "hydrogen_bonds_accepted": 1, "angle_from_the_leaving_atom": 108}, {"atoms": "B6–F8", "group": "F", "length_ang": 1.388, "bond_order": 0.76, "charge": -0.5, "hydrogen_bonds_accepted": 0, "angle_from_the_leaving_atom": 108}, {"atoms": "B6–F9", "group": "F", "length_ang": 1.387, "bond_order": 0.75, "charge": -0.49, "hydrogen_bonds_accepted": 0, "angle_from_the_leaving_atom": 107}]}, {"point": "held point 1", "what": "No clearly lower saddle was found for this part, in which B6–O5 breaks. So B3LYP-D4 held that bond at a series of lengths, and relaxed each structure from its neighbour, starting from an arrangement that the learned potential had searched for. This is that scan's highest point.", "scan's_lengths_ang": [1.53, 1.61, 1.76, 1.93, 2.1, 2.26, 2.43, 2.59, 2.75, 2.91, 3.07, 3.24], "scan's_B3LYP-D4_energies_above_a_minimum_with_the_bond_whole_kJ_per_mol": [2.0, 5.3, 20.1, 38.5, 51.8, 61.4, 67.7, 73.1, 77.2, 80.7, 83.6, 85.5], "free_energy_at_25_C_kJ_per_mol": {"ωB97M-V": 40.7, "PBE0-D3(BJ)": 43.6, "r²SCAN-D4": 38.5, "LC-ωPBE-D3(BJ)": 46.9, "ωB97M-V in C-PCM": 53.1}, "energy_without_thermal_terms_by_ωB97M-V_kJ_per_mol": -16.8, "centre": "B6", "centre's_charge": 1.25, "centre's_neighbours": [{"atoms": "B6–O5", "group": "OH(Si), which leaves", "length_ang": 3.237, "bond_order": 0, "charge": -0.93, "hydrogen_bonds_accepted": 0}, {"atoms": "B6–F7", "group": "F", "length_ang": 1.319, "bond_order": 0.89, "charge": -0.42, "hydrogen_bonds_accepted": 0, "angle_from_the_leaving_atom": 101}, {"atoms": "B6–F8", "group": "F", "length_ang": 1.319, "bond_order": 0.9, "charge": -0.42, "hydrogen_bonds_accepted": 0, "angle_from_the_leaving_atom": 82}, {"atoms": "B6–F9", "group": "F", "length_ang": 1.319, "bond_order": 0.9, "charge": -0.42, "hydrogen_bonds_accepted": 0, "angle_from_the_leaving_atom": 88}], "other_imaginary_modes_counted_as_real_per_cm": ["16i"]}, {"point": "the products' complex", "molecules": "SiH₄O₄ + BF₄⁻ + H₃O⁺ + 2 H₂O", "free_energy_at_25_C_kJ_per_mol": {"ωB97M-V": -59.9, "PBE0-D3(BJ)": -57.0, "r²SCAN-D4": -62.3, "LC-ωPBE-D3(BJ)": -54.8, "ωB97M-V in C-PCM": -45.8}, "energy_without_thermal_terms_by_ωB97M-V_kJ_per_mol": -134.7, "centre": "B6", "centre's_charge": 1.13, "centre's_neighbours": [{"atoms": "B6–O5", "group": "OH(Si), which leaves", "length_ang": 4.762, "bond_order": 0, "charge": -0.87, "hydrogen_bonds_accepted": 1}, {"atoms": "B6–F7", "group": "F", "length_ang": 1.417, "bond_order": 0.7, "charge": -0.5, "hydrogen_bonds_accepted": 1}, {"atoms": "B6–F8", "group": "F", "length_ang": 1.415, "bond_order": 0.7, "charge": -0.5, "hydrogen_bonds_accepted": 1}, {"atoms": "B6–F9", "group": "F", "length_ang": 1.393, "bond_order": 0.75, "charge": -0.51, "hydrogen_bonds_accepted": 0}, {"atoms": "B6–F10", "group": "F", "length_ang": 1.415, "bond_order": 0.7, "charge": -0.5, "hydrogen_bonds_accepted": 1}]}], "barrier": {"at_25_C_kJ_per_mol": {"ωB97M-V": 76.8, "PBE0-D3(BJ)": 80.8, "r²SCAN-D4": 82.4, "LC-ωPBE-D3(BJ)": 83.4, "ωB97M-V in C-PCM": 82.3}, "range_over_the_methods_kJ_per_mol": 6.6, "that_range_as_percent_of_ωB97M-V's_barrier": 9, "by_ωB97M-V_it_runs": "from intermediate 1 to held point 1", "its_parts_by_ωB97M-V_kJ_per_mol": {"energy_in_a_vacuum": 111.3, "the_continuum": -19.2, "zero_point_energy": -7.2, "thermal_enthalpy": 5.3, "minus_T_times_entropy": -13.4}, "the_same_rise_by_the_structures'_B3LYP-D4_kJ_per_mol": 90.0}, "rates": [{"celsius": 25, "barrier_by_ωB97M-V_kJ_per_mol": 76.8, "log10_of_the_rate_per_second_with_1_mol_per_L_of_etchant_with_its_parts_together": {"ωB97M-V": -0.7, "PBE0-D3(BJ)": -1.4, "r²SCAN-D4": -1.6, "LC-ωPBE-D3(BJ)": -1.8, "ωB97M-V in C-PCM": -1.6}}, {"celsius": 80, "barrier_by_ωB97M-V_kJ_per_mol": 75.0, "log10_of_the_rate_per_second_with_1_mol_per_L_of_etchant_with_its_parts_together": {"ωB97M-V": 1.8, "PBE0-D3(BJ)": 1.2, "r²SCAN-D4": 0.9, "LC-ωPBE-D3(BJ)": 0.8, "ωB97M-V in C-PCM": 1.0}}], "another_path": {"mechanism": "associative: the centre takes a new group, and the bond breaks afterwards", "points": ["the reactants' complex", "saddle 1", "intermediate 1", {"point": "held point 2", "what": "No lower saddle was found for this part, in which B6–O5 breaks, H18 moves from F10 to O13, H19 moves from O11 to F10 and H23 moves from O13 to O5. In its place this is the structure relaxed with O5–B6 held apart, from which DFT falls to the bonded side when it's let go.", "force_left_on_that_bond_eV_per_ang": 0.13, "free_energy_at_25_C_kJ_per_mol": {"ωB97M-V": 43.9, "PBE0-D3(BJ)": 46.9, "r²SCAN-D4": 41.6, "LC-ωPBE-D3(BJ)": 50.7, "ωB97M-V in C-PCM": 50.4}, "energy_without_thermal_terms_by_ωB97M-V_kJ_per_mol": -17.9, "centre": "B6", "centre's_charge": 1.25, "centre's_neighbours": [{"atoms": "B6–O5", "group": "OH(Si), which leaves", "length_ang": 3.096, "bond_order": 0.03, "charge": -0.93, "hydrogen_bonds_accepted": 0}, {"atoms": "B6–F7", "group": "F", "length_ang": 1.319, "bond_order": 0.89, "charge": -0.42, "hydrogen_bonds_accepted": 0, "angle_from_the_leaving_atom": 90}, {"atoms": "B6–F8", "group": "F", "length_ang": 1.319, "bond_order": 0.89, "charge": -0.42, "hydrogen_bonds_accepted": 0, "angle_from_the_leaving_atom": 92}, {"atoms": "B6–F9", "group": "F", "length_ang": 1.319, "bond_order": 0.9, "charge": -0.42, "hydrogen_bonds_accepted": 0, "angle_from_the_leaving_atom": 89}]}, "the products' complex"], "barrier_at_25_C_kJ_per_mol": {"ωB97M-V": 80.0, "PBE0-D3(BJ)": 84.1, "r²SCAN-D4": 85.5, "LC-ωPBE-D3(BJ)": 87.3, "ωB97M-V in C-PCM": 79.5}}, "other_minima": [{"point": "intermediate 3", "what": "an adduct", "molecules": "BSiH₄O₅F₂⁻ + F⁻ + HF + 2 H₃O⁺", "free_energy_at_25_C_kJ_per_mol": {"ωB97M-V": -1.9, "PBE0-D3(BJ)": -7.9, "r²SCAN-D4": -14.3, "LC-ωPBE-D3(BJ)": -6.8, "ωB97M-V in C-PCM": 7.9}, "energy_without_thermal_terms_by_ωB97M-V_kJ_per_mol": -77.0, "centre": "B6", "centre's_charge": 1.02, "centre's_neighbours": [{"atoms": "B6–O5", "group": "O(Si), which leaves", "length_ang": 1.437, "bond_order": 0.79, "charge": -0.91, "hydrogen_bonds_accepted": 0}, {"atoms": "B6–F7", "group": "F", "length_ang": 1.415, "bond_order": 0.72, "charge": -0.52, "hydrogen_bonds_accepted": 0, "angle_from_the_leaving_atom": 112}, {"atoms": "B6–F8", "group": "F", "length_ang": 1.412, "bond_order": 0.73, "charge": -0.52, "hydrogen_bonds_accepted": 0, "angle_from_the_leaving_atom": 110}, {"atoms": "B6–O13", "group": "OH", "length_ang": 1.504, "bond_order": 0.67, "charge": -0.69, "hydrogen_bonds_accepted": 2, "angle_from_the_leaving_atom": 108}]}], "net_reaction": {"about": "That bond's reaction with the neutral reagent, between separate molecules in the continuum with no explicit water, each at 1 mol/L but for water, which is pure. Against eight measured equilibria, ωB97M-V's net reactions are 28 kJ/mol (109%) too favourable for the four in which HF replaces a borate's OH, and 6 (47%) off on average for the rest. Against the NBS tables (Wagman et al., J. Phys. Chem. Ref. Data 11, Suppl. 2, 1982), ωB97M-V in SMD hydrates a lone HF 14 kJ/mol (43%) too weakly, and a water 4 kJ/mol (16%) too strongly, which by itself makes the side with HF too high.", "smiles": "F + O[Si](O)(O)OB(F)F >> FB(F)F + O[Si](O)(O)O", "free_energy_at_25_C_kJ_per_mol": {"ωB97M-V": -12.2, "PBE0-D3(BJ)": -12.0, "r²SCAN-D4": -15.0, "LC-ωPBE-D3(BJ)": -10.8, "CCSD(T)": -12.9, "ωB97M-V in C-PCM": -6.5}, "energy_without_thermal_terms_by_ωB97M-V_kJ_per_mol": -4.2}, "other_saddles_or_held_points": {"about": "These are the structures' own B3LYP-D4 energies, with no thermal terms, above the reactants' complex. None is on the paths above.", "list": [{"between": ["the reactants' complex", "intermediate 3"], "is_a_saddle": false, "energy_kJ_per_mol": 11.3, "changing_bonds_ang": ["B–O 3.10"]}, {"between": ["the products' complex", "a side reaction's product"], "is_a_saddle": false, "energy_kJ_per_mol": 43.5, "changing_bonds_ang": ["B–F 3.01"]}]}, "starts_in_the_search": 8056, "doubts": ["Some of these results are doubtful; see the notes after them."], "series": ["B–OSi(OH)₃, with OH or F on the centre, in which what changes is the number of F groups on the centre", "BF₂–OSi(OH)₃ with each etchant"], "structures_ang": {"the separate cluster": ["O -1.781 0.660 1.053", "Si -0.411 -0.077 0.591", "O 0.725 0.113 1.736", "O -0.546 -1.670 0.285", "O -0.028 0.740 -0.793", "B 0.957 0.749 -1.697", "F 0.916 1.581 -2.739", "F 2.023 -0.056 -1.617", "H -2.229 0.372 1.863", "H 1.533 -0.423 1.716", "H -1.158 -1.988 -0.396"], "the reactants' complex": ["O -3.373 0.918 0.105", "Si -1.846 0.380 -0.031", "O -1.135 0.034 1.401", "O -1.072 1.517 -0.882", "O -1.835 -1.089 -0.781", "B -1.425 -1.696 -1.901", "F -1.522 -3.024 -2.020", "F -1.014 -1.029 -2.986", "F 0.371 1.897 2.521", "F 1.045 -1.885 -1.130", "O 0.668 -2.010 1.234", "O 2.336 1.473 1.218", "O 1.508 0.806 -1.259", "H -4.014 0.423 0.636", "H 0.014 -1.286 1.411", "H -0.116 1.351 -1.090", "H -0.675 0.759 1.890", "H 1.465 -0.172 -1.346", "H 1.467 -1.774 1.733", "H 0.916 -1.961 -0.100", "H 1.232 1.742 1.958", "H 2.917 2.248 1.165", "H 2.082 1.250 0.281", "H 2.006 1.126 -2.027"], "saddle 1": ["O -0.524 -1.976 -1.241", "Si 0.875 -1.828 -0.430", "O 1.960 -0.815 -1.095", "O 1.640 -3.265 -0.417", "O 0.482 -1.328 1.092", "B 1.015 -0.664 2.136", "F 2.312 -0.310 2.176", "F 0.349 -0.618 3.301", "F 0.346 1.377 1.575", "F -2.397 -0.087 -0.829", "O -2.210 0.803 1.348", "O 1.088 1.818 -0.608", "O -0.963 1.833 -2.151", "H -1.236 -1.311 -1.099", "H 1.800 0.148 -1.015", "H 1.136 -4.066 -0.209", "H -2.322 0.302 0.192", "H -1.541 1.131 -1.778", "H 0.287 1.878 -1.247", "H -1.255 1.041 1.489", "H 0.713 1.636 0.520", "H 1.606 2.637 -0.683", "H -2.424 0.133 2.018", "H -0.737 1.531 -3.045"], "intermediate 1": ["O -0.991 -1.658 -0.851", "Si -1.388 -0.065 -1.055", "O -2.965 0.100 -1.437", "O -0.544 0.614 -2.292", "O -0.898 0.603 0.304", "B -0.733 1.816 1.040", "F -1.876 2.635 1.003", "F 0.379 2.578 0.550", "F 2.909 -0.607 -0.514", "F -0.449 1.494 2.405", "O 1.155 -2.072 0.611", "O 1.910 1.356 -1.370", "O 0.632 -1.010 2.846", "H -1.202 -2.308 -1.540", "H -3.640 -0.317 -0.881", "H -0.731 0.370 -3.212", "H 0.216 -0.133 2.705", "H 1.104 1.090 -1.879", "H 1.874 -1.509 0.176", "H 0.332 -1.989 0.035", "H 2.447 0.303 -0.905", "H 1.547 1.879 -0.623", "H -0.018 -1.529 3.347", "H 0.930 -1.642 1.536"], "saddle 2": ["O -1.156 -0.559 2.327", "Si -0.791 -0.640 0.766", "O 0.198 -1.910 0.513", "O -2.189 -0.662 -0.060", "O 0.010 0.744 0.215", "B 1.479 1.047 0.321", "F 1.645 2.426 0.244", "F 2.144 0.422 -0.766", "F 1.962 0.536 1.523", "F -1.602 -0.066 -2.746", "O 0.617 -1.299 4.162", "O 0.703 -0.720 -2.859", "O -1.141 2.237 -1.312", "H -0.482 -0.831 3.014", "H 0.582 -2.058 -0.365", "H -2.156 -0.539 -1.029", "H 1.349 -0.664 4.223", "H -0.600 -0.341 -2.815", "H -1.916 2.661 -0.904", "H 1.042 -2.135 3.910", "H 1.105 -0.490 -3.713", "H 1.236 -0.262 -2.175", "H -0.550 1.473 -0.471", "H -1.489 1.630 -2.002"], "intermediate 2": ["O 1.638 -1.348 -0.754", "Si 0.302 -1.749 0.054", "O 0.632 -3.073 0.925", "O -1.033 -1.956 -0.831", "O -0.077 -0.461 1.113", "B 0.795 0.150 2.214", "F 1.120 1.459 1.824", "F 0.052 0.165 3.386", "F 1.933 -0.635 2.324", "F -1.238 -0.432 -2.986", "O -2.057 1.011 0.559", "O 1.824 1.338 -0.935", "O -0.740 1.587 -1.836", "H 1.819 -0.384 -0.903", "H -0.086 -3.589 1.321", "H -1.157 -1.444 -1.668", "H -2.207 1.702 1.226", "H -1.007 0.487 -2.503", "H 0.212 1.560 -1.558", "H -2.907 0.550 0.456", "H 1.800 1.618 0.000", "H 2.562 1.817 -1.344", "H -0.925 0.108 0.912", "H -1.253 1.519 -0.998"], "held point 1": ["O 1.531 -1.508 -0.464", "Si 0.060 -2.090 -0.059", "O 0.257 -3.635 0.451", "O -0.966 -2.097 -1.334", "O -0.588 -1.330 1.232", "B 0.900 1.227 2.545", "F 0.512 2.187 1.729", "F 0.148 0.896 3.577", "F 2.052 0.615 2.346", "F -1.102 0.019 -2.994", "O -2.168 0.842 0.778", "O 1.978 1.147 -0.937", "O -0.663 1.681 -1.352", "H 1.676 -0.544 -0.620", "H 0.721 -4.255 -0.131", "H -0.986 -1.345 -1.967", "H -2.247 1.444 1.535", "H -0.915 0.778 -2.278", "H 0.291 1.567 -1.116", "H -3.080 0.639 0.515", "H 2.480 1.604 -0.243", "H 2.485 1.288 -1.753", "H -1.192 -0.564 1.084", "H -1.184 1.433 -0.547"], "the products' complex": ["O 2.616 -0.061 -0.558", "Si 1.959 -1.514 -0.222", "O 3.164 -2.559 -0.551", "O 1.464 -1.717 1.310", "O 0.612 -1.773 -1.160", "B 0.038 2.726 0.291", "F 0.080 2.189 1.602", "F -1.309 2.987 -0.057", "F 0.785 3.900 0.240", "F 0.561 1.775 -0.617", "O -2.683 0.956 -1.405", "O -1.773 -1.114 -0.253", "O -0.815 -0.366 2.028", "H 2.008 0.704 -0.562", "H 3.044 -3.497 -0.344", "H 0.655 -1.255 1.640", "H -0.904 -1.391 -0.682", "H 0.690 -1.674 -2.122", "H -2.134 -0.280 -0.757", "H -2.475 0.983 -2.353", "H -1.513 -0.813 0.684", "H -2.214 1.721 -1.013", "H -0.580 0.585 1.991", "H -1.277 -0.510 2.869"], "held point 2": ["O -0.375 0.502 2.074", "Si -1.099 -0.801 1.429", "O -2.198 -0.220 0.334", "O -1.803 -1.636 2.647", "O -0.095 -1.861 0.721", "B 2.718 -0.629 0.331", "F 2.227 0.252 -0.518", "F 2.823 -0.326 1.611", "F 3.137 -1.801 -0.107", "F -0.081 0.440 -3.045", "O -1.191 1.711 -1.352", "O 0.586 2.558 0.545", "O 0.110 -2.039 -1.921", "H -0.012 1.230 1.515", "H -2.732 -0.856 -0.168", "H -2.329 -1.145 3.296", "H -0.523 2.118 -0.747", "H 0.089 -1.160 -2.360", "H -0.553 1.010 -2.307", "H -1.654 1.049 -0.783", "H 0.483 3.444 0.927", "H 1.526 2.483 0.314", "H -0.023 -1.906 -0.275", "H 0.969 -2.420 -2.161"], "intermediate 3": ["O -2.890 -1.247 -1.398", "Si -1.463 -0.621 -0.921", "O -0.293 -0.894 -2.057", "O -1.723 0.993 -0.706", "O -0.841 -1.205 0.427", "B -0.785 -0.916 1.834", "F -1.897 -0.157 2.272", "F -0.731 -2.112 2.582", "F 2.031 2.163 -0.946", "F 2.447 -1.030 1.069", "O 0.246 2.148 0.659", "O 2.184 -0.187 -1.394", "O 0.465 -0.119 2.088", "H -2.945 -2.178 -1.664", "H -0.498 -0.754 -2.995", "H -2.190 1.510 -1.381", "H 2.133 0.879 -1.230", "H 1.603 -0.653 1.533", "H 1.061 2.185 -0.044", "H -0.558 1.852 0.138", "H 1.277 -0.489 -1.700", "H 2.334 -0.594 -0.495", "H 0.422 1.392 1.294", "H 0.610 0.037 3.036"]}, "notes_on_the_results": {"doubts": ["The highest point of the climb is held point 1, and no saddle, so the barrier is only a rough one."]}, "run_times": ["search by a learned potential (OrbMol-v2) plus a model of solvation (24 atoms): 898 s on 32 vCPUs (AMD EPYC).", "convergence of saddles, with the descents to their ends, by B3LYP-D4 in C-PCM water, in PySCF, 7 runs (24 atoms): 480 to 805 s each on 8 vCPUs (AMD EPYC, Intel Xeon).", "relaxation of the lowest candidates by B3LYP-D4 in C-PCM water, in PySCF, 6 runs (24 atoms): 165 to 509 s each on 8 vCPUs (AMD EPYC, Intel Xeon).", "vibrations by B3LYP-D4 in C-PCM water, in PySCF, 10 runs (24 atoms): 595 to 1,007 s each on 16 vCPUs (AMD EPYC, Intel Xeon).", "def2-TZVPD single points in PySCF, in four functionals in SMD water, and in ωB97M-V also in C-PCM and a vacuum, 17 runs (2 to 24 atoms): 11 to 1,858 s each on 4 vCPUs (AMD EPYC, Intel Xeon).", "search by a learned potential (OrbMol-v2) plus a model of solvation, 5 runs (11 to 24 atoms): 91 to 1,055 s each on 16 vCPUs (AMD EPYC, Intel Xeon).", "relaxed scan of a bond by B3LYP-D4 in C-PCM water, in PySCF (24 atoms): 1,108 s on 8 vCPUs (AMD EPYC).", "relaxation of the lowest candidates by B3LYP-D4 in C-PCM water, in PySCF, 6 runs (2 to 13 atoms): 12 to 232 s each on 4 vCPUs (AMD EPYC).", "vibrations by B3LYP-D4 in C-PCM water, in PySCF, 6 runs (2 to 13 atoms): 7 to 215 s each on 4 vCPUs (AMD EPYC).", "search by a learned potential (OrbMol-v2) plus a model of solvation, 3 runs (2 to 9 atoms): 11 to 208 s each on 4 vCPUs (AMD EPYC)."]}